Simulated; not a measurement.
{"formula": "Y8P3NSe4", "space_group": "R-3m", "property": "electric field gradients and quadrupole couplings", "method": {"name": "r²SCAN", "program": "dft", "known_error": "In our tests on 74 crystals, 83 quadrupole couplings of various elements lay typically 10% from the measured ones, and within 25% four times in five, though small ones can be far off."}, "notes": ["The gradients are for atoms at rest. Vzz is the tensor's principal value of largest size. A coupling is the size of eQVzz/h, for the isotope's tabulated quadrupole moment Q (Stone, IAEA, INDC(NDS)-0833, 2021). A site's number counts its element's sites in the structure's order."], "caution": "Some of these results are doubtful; see the notes after them.", "values": {"sites": {"Y1": {"Vzz_1e21_V_per_m2": 0.81, "asymmetry": 0.0}, "Y2": {"Vzz_1e21_V_per_m2": 2.51, "asymmetry": 0.19}, "P": {"Vzz_1e21_V_per_m2": -0.64, "asymmetry": 0.5}, "N": {"Vzz_1e21_V_per_m2": 0.38, "asymmetry": 0.0, "Vzz_axis": "along c", "isotope": "14N", "quadrupole_coupling_size_MHz": 0.186, "highest_NQR_line_MHz": 0.14}, "Se1": {"Vzz_1e21_V_per_m2": 0.56, "asymmetry": 0.0}, "Se2": {"Vzz_1e21_V_per_m2": 3.72, "asymmetry": 0.48}}}, "structure": {"cell": {"a": 7.895, "c": 19.884}, "sites": [["Y", "6c", 0, 0, 0.243], ["Y", "18h", 0.157, 0.843, 0.5721], ["P", "9d", 0.5, 0, 0.5], ["N", "3b", 0, 0, 0.5], ["Se", "3a", 0, 0, 0], ["Se", "9e", 0.5, 0, 0]], "relaxed_in": "r²SCAN", "starting_structure": "a calculated one from the Alexandria database"}, "ground_state": {"method": "r²SCAN", "program": "dft", "energy_above_hull_meV_per_atom": 58, "magnetic_order": "none"}, "notes_on_the_results": {"notes": ["By Löwdin's projections, N's p orbital along the axis of Vzz holds 1.42 electrons, and the two across it 1.42 each on average. These counts move charge from anions to cations, so they compare only between sites with like neighbours, and to about 0.03 electron. In our tests an imbalance of under 0.2 electron followed the gradient poorly.", "At Y1, Y2, P, Se1 and Se2, a coarser mesh of k-points may change the gradient by up to a quarter, or by 0.04 × 10²¹ V/m² where it is small."]}, "run_times": {"this_property": ["r²SCAN single point with electric field gradients, 2 runs (16 atoms): 10 s (320 k-points) and 15 s (8×8×8 k-mesh) on 16 vCPUs (AMD EPYC).", "r²SCAN single point (16 atoms, 700 k-points): 25 s on 16 vCPUs (AMD EPYC).", "Together these used 13 vCPU-minutes."]}}